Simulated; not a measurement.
{"formula": "La4RhSb", "space_group": "C2/c", "property": "optical response and colour of a metal", "method": {"name": "r²SCAN", "program": "dft", "known_error": "In our tests on 21 metals, its reflectance near 633 nm missed the measured one by 4 percentage points in the median, but by 19 to 28 in copper, TiN and AuAl₂, and in an earlier test by 38 in VN."}, "notes": ["The spectrum is that of independent particles, without local fields or spin–orbit coupling. The free electrons' damping isn't calculated, but taken as 0.1 eV. The transitions between bands are smeared by 0.1 eV, and their lifetimes, which would smooth peaks and dips, are left out.", "A reflectance is a flat surface's at normal incidence, and the colour is that of its mirror reflection in daylight. They and ε are means over polarisations. The film is free-standing and has that mean ε, and the sunlight is AM1.5G. The sphere is far smaller than the wavelength, and a value for a range is a mean over photon energy. The dip is the lowest clear local minimum from 390 to 750 nm, and its place is only rough.", "r²SCAN misplaces the f levels of La, so the transitions from or to them are unreliable.", "The lowest plasmon is taken as the first energy at which ε₁ rises through zero with an ε₂ under 2, or under 5 if that zero is sharp. The strongest peak of energy loss can lie far higher. Over 8 eV ε₁ often grazes zero, so the plasmon can be many eV wide, and another zero could have counted. Its energy hasn't been tested against measurement."], "structure": {"cell": {"a": 8.891, "b": 14.884, "c": 6.209, "beta": 115.34}, "sites": [["La", "8f", 0.1129, 0.1959, 0.0709], ["La", "8f", 0.2314, 0.4305, 0.3488], ["Rh", "4e", 0, 0.0043, 0.25], ["Sb", "4e", 0, 0.615, 0.25]], "relaxed_in": "r²SCAN", "starting_structure": "a calculated one from the Alexandria database"}, "values": {"unscreened_plasma_energy_of_free_electrons_eV": 1.75, "least_unscreened_plasma_energy_over_polarisations_eV": 1.55, "polarisation_of_plasmon_and_onset": "in the direction in which the crystal conducts best", "lowest_plasmon_eV": 9.72, "interband_onset_eV": null, "reflectance_percent": {"450 nm": 42, "550 nm": 47, "633 nm": 52, "650 nm": 53}, "permittivity_at_633_nm": {"ε1": -1.3, "ε2": 16}, "dip_in_reflectance": {"wavelength_nm": 460, "reflectance_percent": 42}, "interband_ε2": {"0.5 eV": 71, "0.75 eV": 54, "1 eV": 40, "1.25 eV": 29, "1.5 eV": 22, "2 eV": 15, "3 eV": 13, "5 eV": 6.5}, "plasmonic_quality_−ε1/ε2_at_633_nm": 0.08, "colour_CIELAB": {"L*": 75, "a*": 3, "b*": 5, "C*": 6}, "sunlight_absorbed_by_an_opaque_piece_percent": 45, "daylight_through_a_10_nm_film_percent": 33, "width_of_hyperbolic_range_eV": 0.0, "absorption_of_a_small_sphere_in_water_um2_per_um3": {"400 to 700 nm": 18, "700 to 1350 nm": 5.7}, "mean_interband_ε2_from_800_to_2500_nm": 41}, "ground_state": {"method": "r²SCAN", "program": "dft", "energy_above_hull_meV_per_atom": 102, "magnetic_order": "none"}, "notes_on_the_results": {"notes": ["The free electrons' plasma energy is 1.75 eV (1.9 at 9° from c, 1.8 along b and 1.6 nearly perpendicular to the bc plane). The plasmon is given for light polarised in the direction in which the crystal conducts best. That polarisation's ε₁ first rises through zero at 2.70 eV, but with an ε₂ of 11 that is too damped to count as a plasmon. The lowest zero that is sharp, or has little loss, is the plasmon at 9.72 eV.", "Up to 8 eV, the mean ε₂ of the transitions between bands has a local peak of 14 at 3.4 eV. For light polarised in the direction in which the crystal conducts best, the ε₂ of the transitions between bands is already over 1 at 0.3 eV, the lowest energy that is looked at, so no onset is given. A clear window, in which it stays under 1 just above the plasmon, is looked for only where the plasmon lies under 5 eV.", "At 633 nm, by axis, ε is −5.6 + 15i along c, −1.4 + 13i along b and 3.2 + 20i perpendicular to the bc plane. Depending on the polarisation, the reflectance runs from 49 to 58%, a contrast of 9 points.", "The absorption of a small sphere of it in water has no strong, clear peak between 0.5 and 5 eV, but rises to 81 μm² per μm³ by 5 eV. The sphere's plasmon needs ε₁ near −3.5 and a small ε₂.", "From 0.56 eV to 2.70 eV, ε₁ is negative for one polarisation and positive for another, and that is the widest of several such stretches. But to count as hyperbolic it has to be larger in size than ε₂ in both, and no such range is 0.05 eV wide. Within that stretch it comes nearest at 1.64 eV, where ε is −11 + 22i at 10° from c and 5.3 + 19i nearly perpendicular to the bc plane."]}, "run_times": {"this_property": ["r²SCAN single point with independent-particle optics (12 atoms, 175 k-points, 283 bands, k·p interpolation between the k-points): 2.8 min on 16 vCPUs (Intel Xeon)."]}}